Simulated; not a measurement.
{"title": "Selective deposition: MoCl₅ [molybdenum pentachloride] on a layer of the inhibitor pyridine on bare Mo(110)", "layer": {"each_molecule_binds_by": "pyridine → C₅H₄N* + ½ H₂", "molecules_in_the_full_cell": 7, "molecules_per_nm2": 4.6, "note": "The layer is taken as given here, whether or not it would form and last at a process's temperature."}, "notation": "A star marks what is bound to the surface, and an inhibitor's group is written as its formula in square brackets.", "series": [{"series": "Selective deposition: MoCl₅ [molybdenum pentachloride] on a layer of pyridine on each surface", "what_changes": "the surface"}, {"series": "Selective deposition: each precursor on a layer of pyridine on bare Mo(110)", "what_changes": "the precursor"}, {"series": "Selective deposition: MoCl₅ [molybdenum pentachloride] on a layer of each inhibitor on bare Mo(110)", "what_changes": "the inhibitor"}], "method": {"slab": "The slab was cut from the bulk crystal, with 4 atomic layers. The lowest 2 are held at the bulk's places. Its pattern was then repeated in a wider cell. Learned potentials proposed the layer's packing. For this record DFT relaxed all but the 44 held atoms of the slab's 158 (Mo₈₈C₃₅H₂₈N₇), in a periodic cell of 12.96 by 13.34 Å at 117° (1.54 nm²) that is 30 Å high. Those atoms and that height are the full layer's.", "dft": "Plane-wave PAW DFT, with a cutoff of 510 eV (around which the plane waves fade out), a 2×2 mesh of k-points shifted from Γ by 0.5 and 0.5 of a step, Gaussian smearing of 0.2 eV and a dipole correction. Each gas is one molecule in a box, at the same cutoff. Structures were converged on r²SCAN+rVV10's own forces, to 0.05 eV/Å, or at worst 0.1, unless a doubt says otherwise, by our optimiser, in which a learned potential only chooses the next point. Each energy is then a single point with a search for lower electronic states, magnetic ones included. The values in optB88-vdW and rev-vdW-DF2 are such single points on r²SCAN+rVV10's structures, and not those methods' own minima or saddles.", "search": "The structures were proposed by the potential PET-MAD (PET-MAD-S 1.6, learned from r²SCAN without spin), with D3(BJ) added. For binding, the whole precursor was dropped on the layer from up to 32 starts, and the lowest were briefly annealed with the layer. A reaction's own start counts as bound too, unless the potential's way in to it has a hump that would hinder it. A lower start behind such a hump is noted, or listed as a reaction if it binds by over 1.8 eV. Each search's energies count from the lowest, in DFT, of a few forms of the layer alone, among them any lower one that it had itself made. These reactions were searched, unless a note says otherwise: the sort that is fastest on the clean face and up to two others, at the roomiest places that the layer leaves, and the likeliest of a few sorts of attack on the inhibitor. For each, the precursor was lowered into the layer from up to 32 starts, held with its bonds half made, and annealed. The lowest structures were climbed to saddles, or scanned along those bonds. Where the top was low, the precursor was also drawn back out by stages, to look for a higher point on its way in. DFT then converged the best path's top and its products, but didn't follow the path between them. A saddle has a negative curvature in DFT along the reacting bonds, and may have soft unstable motions besides. Where none was reached, the top is a structure that springs held, without the springs' energy, which can lie above or below the true saddle. Where the way in has a top too, the values are for the one whose free energy at 500 K is estimated to be higher, and each rate takes whichever is higher by its own method and temperature. A second learned potential also annealed some of the best structures, and its structure is used where DFT found that clearly lower. A lower pose or path, or another reaction altogether, may exist.", "states": "All of these are r²SCAN+rVV10's, unless a key names another method. An atom's number is its place in the cell, and a bonded neighbour is any atom within about 1.3 times the sum of the covalent radii, which at a saddle can be a mere contact. Energies count from the surface before the step, with any arriving gas far away. Atoms' moments are Hirshfeld's. The dipole is the whole cell's, and is positive where its positive end is on top. The room above a site is the mean distance to the inhibitors' nearest heavy atom from points 1.5, 3 and 4.5 Å above it, each counted up to 6 Å. Positions are those of the precursor and the atoms that hold it, with the vacuum along +z.", "rates": "Rates are by transition-state theory, from each named method's energies on r²SCAN+rVV10's structures, with a value for each temperature. The spread is the range of the methods' logarithms. rev-vdW-DF2 and optB88-vdW are close kin, so their agreement shows little. Gases are ideal, with their translation, rigid rotation, symmetry number and spin. Vibrations from the clean face are r²SCAN+rVV10's harmonic ones for the same sort of state without the inhibitor, so they leave out any entropy that crowding takes. Estimated vibrations come from a rule of ours, which turns a gas's rigid motions into soft vibrations and is fitted to calculated ones, so their prefactors are only typical ones. On 919 calculated states, most of them outside that fit, it misses the free energy's thermal part by 12% on average (about 13-fold in a rate at 280 °C), and by far more with bulky ligands, so it's shifted to match a like calculated state where there is one. Every site is taken to cover 0.2 nm², to match the calculated one, to ignore its neighbours and to trap each molecule that strikes it while it's empty. Desorption follows from that by detailed balance. “At once” marks a constant over kT/h, about 10¹³ s⁻¹, where this theory fails and no spread is given. A reaction's rate is how fast an unreacted site is converted for good, if that were its only reaction. A product can fall back until its by-product leaves, or until a further step uses it up, which is assumed to take a second. Only the time that a site spends unreacted is counted, so a rate can exceed that step's. A reaction with no barrier, whose product lies below the bound molecule, is taken straight from the gas, with no wait as that molecule, so its rate is an upper limit. The rate includes the wait for a molecule, so it can't exceed the collisions, and methods that all reach that limit may still differ on the barrier. Tunnelling, other conformers and a weakly bound molecule's free gliding are left out, so the spread isn't the whole error. These are single steps on an ideal face, and not rates of growth."}, "known_errors": ["This method's transition states missed our check against measurements: r²SCAN+rVV10 put 18 of 19, mostly of small molecules on silicon and metals, lower against the gas than experiments do, and was off by 0.38 eV on average (76% of their mean size, or 3.7 decades in a rate at 250 °C), and rev-vdW-DF2 by 0.30 eV (59%). A second check judged r²SCAN+rVV10's mean errors by pass marks that we fixed beforehand. Its measurements are mostly of small molecules, and its desorptions mostly of weakly bound ones, near 200 K. The 55 free-energy barriers to desorption from metals were 22% off, mostly too high, which passes, but is no better than guessing one value for all (rev-vdW-DF2 was 30% off, mostly too low, and misses). Without Au and Ag r²SCAN+rVV10's error is 32%, which would miss. The 31 on bare oxides and graphite were 18% off, which passes (rev-vdW-DF2 was 29% off, and misses). The 20 prefactors of desorption were 1.5 decades off, mostly too high, which only just passes, but is no better than guessing one value for all. The 16 free-energy barriers to a first reaction on metals were 26% off, mostly too low, which misses (rev-vdW-DF2 was 26% off, mostly too low, and misses). The 14 free-energy barriers to a layer's decomposition on metals were 51% off, mostly too high, which misses, and is no better than guessing one value for all (rev-vdW-DF2 was 50% off, and misses). The worst was four times too high, in a perfect layer that left its fragments no free site, and 3 more layers gave no value. The 10 chances that a precursor reacts at a collision were 4.2 decades off, too high in 8, which misses, and is no better than guessing one value for all (rev-vdW-DF2 was 4.0 decades off, too high in 8, and misses). About half of those references are our estimates from the dose that saturates a face, whereas the calculation is for its best site. The 12 chances that H₂ or CH₄ reacts at a collision with a metal were 1.6 decades off, too high in 12, which passes (rev-vdW-DF2 was 1.0 decades off, too high in 10, and passes). The 43 full layers' densities were 27% off, which misses. On metals the outcome was right for 42 of 43 molecules that react on heating, and 18 of 27 that leave whole, which misses. Another 5 of its slowest cases hadn't ended. No rate was checked for a precursor of Mo, Ru or Hf, on a native oxide, or for any precursor on a layer.", "The layer is one packing in a small periodic cell, on an ideal slab, and a missing molecule repeats in every cell. A real layer has a range of gaps, and boundaries and dirt, and can spread aside to make room. A co-reactant can also change it, as by hydrolysing a silane's remaining ligands. So these numbers don't say whether a real film grows. No barrier in a layer has been checked against a measurement.", "Forty cases on layers were searched again, from another seed and with twice the effort. In r²SCAN+rVV10, 76 bound states moved by 0.06 eV on average (5% of the binding), and three were lower by 0.2 to 0.9 eV. 126 reactions' tops moved by 0.15 eV (13% of their mean distance from the gas's level): 12 were lower by 0.2 to 1.3 eV, and 14 higher by 0.2 to 1.0. So the fastest rate at 250 °C moved over a hundredfold on 17 of 75 faces. Both searches share their potentials and their rules for sites, and can miss the same path.", "Outside the rates, energies are electronic ones, extrapolated to no smearing, with no zero-point, thermal or entropy terms and no spin–orbit coupling. They hold for this slab and coverage, and the slab's size wasn't varied for this case.", "These are calculated steps on ideal slabs, and no forecast of whether or where a film grows, even where the methods agree. A rule that we built on such steps called 22 of 50 published cases of selective deposition rightly (44%), where always saying “no selectivity” gets 25."], "on_the_full_layer": {"the_layer_alone": {"room_above_the_roomiest_site_Å": 2.0, "work_function_eV": 2.59, "dipole_e_Å": 1.92}, "binding": {"doubts": ["Some of these results are doubtful; see the notes after them."], "value": {"quantity": "adsorption energy of the whole precursor, which is negative where it binds", "eV": {"r²SCAN+rVV10": -2.51, "optB88-vdW": -2.28, "rev-vdW-DF2": -2.02}, "agreement": "The slab's 3 methods with dispersion agree on the sign, and span 0.49 eV, or 20% of r²SCAN+rVV10's value."}, "held_by": "the charge that it has traded with the surface, with no bond or hydrogen bond, going by distances", "shortest_distances_Å": {"its Cl to an inhibitor's H": 2.54}, "height_of_its_Mo_above_the_undisturbed_layer's_highest_heavy_atom_Å": 2.6, "bader_charge_of_the_bound_molecule_e": -0.9, "notes_on_the_results": {"doubts": ["The bound precursor is partly or wholly an ion, with no bond to the face or the layer. Such ions repel, so this binding holds only for about one to a cell, and doesn't show that they would fill the sites. No hybrid checked that transfer of charge, which semilocal functionals tend to overstate."]}}, "reactions": [{"sort": "scission of its Mo–Cl bond", "equation": "MoCl₅ → MoCl₄* + Cl*, where the product has changes beyond this equation (1 more Cl parted from the Mo)", "outcome": "No barrier to the change of bonds was calculated, since in the learned potential this path's top lay over 0.4 eV under the gas, and the precursor didn't stay whole at its start.", "doubts": ["Some of these results are doubtful; see the notes after them."], "values": [{"quantity": "reaction energy with all the products on the surface, from the layer and the gas apart", "eV": {"r²SCAN+rVV10": -2.32, "optB88-vdW": -1.66, "rev-vdW-DF2": -1.68}, "agreement": "The slab's 3 methods with dispersion agree on the sign, and span 0.66 eV, or 28% of r²SCAN+rVV10's value."}], "states": [{"state": "the products on the surface", "energy_eV": -2.32, "lengths_Å": {"Mo159–Cl161": 4.01, "Cl161–Mo67": 2.44}, "height_of_its_Mo_above_the_undisturbed_layer's_highest_heavy_atom_Å": 0.1, "bonded_neighbours_Å": {"Mo67": "N102 2.24, Cl161 2.44, 10 Mo at 2.64 to 3.26", "Mo159": "C99 2.25, C104 2.25, C103 2.27, C100 2.38, Cl162 2.36, Cl160 2.37, Cl164 2.38", "Cl161": "Mo67 2.44, Mo83 2.45, Mo87 2.65"}, "bader_charges_e": {"Mo67": 0.41, "Mo159": 1.64, "Cl161": -0.59}, "moments_muB": {"cell": 1.99, "Mo67": 0.0, "Mo159": 1.6, "Cl161": 0.0}, "work_function_eV": 4.31, "dipole_e_Å": 0.45}], "positions_Å": {"the products on the surface": "Mo67 5.97 6.47 12.66; Mo75 5.72 3.72 12.69; Mo83 8.78 7.09 12.59; Mo84 8.44 4.35 12.78; Mo87 6.47 9.16 12.69; C99 3.17 5.16 16.70; C100 3.75 4.20 15.82; C103 4.65 6.60 15.57; C104 3.61 6.47 16.53; Mo159 5.34 5.23 17.25; Cl160 7.05 6.76 17.85; Cl161 7.28 7.40 14.50; Cl162 4.37 5.52 19.38; Cl163 6.92 3.95 14.78; Cl164 6.66 3.40 18.04"}, "notes_on_the_results": {"doubts": ["Bonds that the equation doesn't show have changed in the products on the surface (Mo159–Cl163 parted), and its energy includes that."]}}], "not_searched": ["No further reaction was searched, since in the learned potential the precursor reacts freely with the face itself."], "note_on_the_rates": "They have each molecule wait as the bound ion, whose coverage isn't known. For the gas meeting an empty site, which is an upper limit, the fastest has a log10 rate of 4.1 per site per second at 250 °C in r²SCAN+rVV10.", "rates": {"celsius": [250, 400, 550], "gas_pressure_Pa": 10, "log10_collisions_with_a_site_per_second": [4.1, 4.1, 4.0], "the_whole_molecule": {"vibrations": "estimated", "entropy_of_adsorption_J_per_mol_K_at_400_C_and_1_bar": -172, "desorption": {"log10_prefactor_per_second_at_400_C": 16.8, "arrhenius_activation_energy_eV_at_400_C": {"r²SCAN+rVV10": 2.37, "rev-vdW-DF2": 1.87, "optB88-vdW": 2.13}, "log10_rate_constant_per_second": {"r²SCAN+rVV10": [-6.0, -0.9, 2.3], "rev-vdW-DF2": [-1.2, 2.8, 5.4], "optB88-vdW": [-3.7, 0.9, 3.8], "spread": [4.8, 3.7, 3.1]}}, "log10_share_of_sites_taken_if_it_did_not_react": {"r²SCAN+rVV10": [0.0, 0.0, 0.0], "rev-vdW-DF2": [0.0, 0.0, -1.4], "optB88-vdW": [0.0, 0.0, -0.2], "spread": [0.0, 0.0, 1.4]}}, "reactions": [{"equation": "MoCl₅ → MoCl₄* + Cl*, where the product has changes beyond this equation (1 more Cl parted from the Mo)", "note": "No barrier was found on the path to its product. By r²SCAN+rVV10 at 250 °C its product mostly falls back, so its rate rests on the assumed further step, and would be higher if that is quicker.", "vibrations": "from the clean face and estimated", "log10_rate_of_first_reaching_its_product_per_site_per_second": {"r²SCAN+rVV10": [4.1, 4.1, 4.0], "rev-vdW-DF2": [4.1, 4.1, 4.0], "optB88-vdW": [4.1, 4.1, 4.0], "spread": [0.0, 0.0, 0.0]}, "log10_rate_per_site_per_second": {"r²SCAN+rVV10": [-3.0, -2.6, -2.4], "rev-vdW-DF2": [-4.4, -3.7, -4.6], "optB88-vdW": [-7.1, -5.8, -5.2], "spread": [4.1, 3.2, 2.8]}}]}}, "on_the_layer_with_one_molecule_missing": {"the_layer_alone": {"room_above_the_roomiest_site_Å": 1.8, "work_function_eV": 2.67, "dipole_e_Å": 1.86}, "binding": {"doubts": ["Some of these results are doubtful; see the notes after them."], "value": {"quantity": "adsorption energy of the whole precursor, which is negative where it binds", "eV": {"r²SCAN+rVV10": -2.58, "optB88-vdW": -2.3, "rev-vdW-DF2": -1.99}, "agreement": "The slab's 3 methods with dispersion agree on the sign, and span 0.59 eV, or 23% of r²SCAN+rVV10's value."}, "held_by": "the charge that it has traded with the surface, with no bond or hydrogen bond, going by distances", "shortest_distances_Å": {"its Cl to the face's Mo": 3.49}, "height_of_its_Mo_above_the_undisturbed_layer's_highest_heavy_atom_Å": 1.6, "bader_charge_of_the_bound_molecule_e": -0.99, "notes_on_the_results": {"doubts": ["The bound precursor is partly or wholly an ion, with no bond to the face or the layer. Such ions repel, so this binding holds only for about one to a cell, and doesn't show that they would fill the sites. No hybrid checked that transfer of charge, which semilocal functionals tend to overstate."]}}, "reactions": [{"sort": "scission of its Mo–Cl bond", "equation": "MoCl₅ → MoCl₄* + Cl*", "outcome": "No barrier to the change of bonds was calculated, since in the learned potential this path's top lay over 0.4 eV under the gas, and the precursor didn't stay whole at its start.", "values": [{"quantity": "reaction energy with all the products on the surface, from the layer and the gas apart", "eV": {"r²SCAN+rVV10": -3.24, "optB88-vdW": -2.65, "rev-vdW-DF2": -2.6}, "agreement": "The slab's 3 methods with dispersion agree on the sign, and span 0.64 eV, or 20% of r²SCAN+rVV10's value."}], "states": [{"state": "the products on the surface", "energy_eV": -3.24, "lengths_Å": {"Mo149–Cl150": 2.76, "Mo149–Mo78": 3.46, "Cl150–Mo78": 2.57}, "height_of_its_Mo_above_the_undisturbed_layer's_highest_heavy_atom_Å": -0.5, "bonded_neighbours_Å": {"Mo78": "C131 2.39, Cl150 2.57, 11 Mo at 2.68 to 3.46", "Mo149": "C131 2.23, C130 2.34, Cl153 2.33, Cl152 2.36, Cl151 2.38, Cl154 2.50, Cl150 2.76, Mo78 3.46", "Cl150": "Mo73 2.50, Mo74 2.56, Mo78 2.57, Mo149 2.76"}, "bader_charges_e": {"Mo78": 0.38, "Mo149": 1.68, "Cl150": -0.65}, "moments_muB": {"cell": 2.09, "Mo78": 0.03, "Mo149": 1.74, "Cl150": 0.01}, "work_function_eV": 4.04, "dipole_e_Å": 0.68}], "positions_Å": {"the products on the surface": "Mo73 1.21 8.13 12.75; Mo74 0.73 5.38 12.75; Mo77 -1.15 10.34 12.80; Mo78 -1.63 7.50 12.78; Mo82 -3.82 9.69 12.63; Mo149 -2.13 7.57 16.21; Cl150 0.06 6.97 14.64; Cl151 -0.30 8.73 17.20; Cl152 -3.48 8.49 17.91; Cl153 -1.83 5.54 17.32; Cl154 -2.46 9.61 14.80"}}, {"sort": "the reaction of a pose as DFT relaxed it", "equation": "MoCl₅ → its products* (Mo–Cl parted)", "outcome": "A pose that the learned potential had reached from the gas, with springs keeping the precursor whole, reacted as DFT relaxed it. No barrier before that pose was searched for.", "doubts": ["Some of these results are doubtful; see the notes after them."], "values": [{"quantity": "reaction energy with all the products on the surface, from the layer and the gas apart", "eV": {"r²SCAN+rVV10": -2.87, "optB88-vdW": -2.36, "rev-vdW-DF2": -2.1}, "agreement": "The slab's 3 methods with dispersion agree on the sign, and span 0.77 eV, or 27% of r²SCAN+rVV10's value."}], "states": [{"state": "the products on the surface", "energy_eV": -2.87, "height_of_its_Mo_above_the_undisturbed_layer's_highest_heavy_atom_Å": 1.8, "bonded_neighbours_Å": {"Mo149": "Cl151 2.28, Cl150 2.29, Cl153 2.39, Cl154 2.39"}, "bader_charges_e": {"Mo149": 1.6}, "moments_muB": {"cell": 2.94, "Mo149": 2.45}, "work_function_eV": 4.67, "dipole_e_Å": 0.15}], "notes_on_the_results": {"doubts": ["Its product has a MoCl₄ with no bond to the face or the layer. Whether that would stay wasn't calculated."]}}], "not_searched": ["No further reaction was searched, since in the learned potential the precursor reacts freely with the face itself."], "rates": {"celsius": [250, 400, 550], "gas_pressure_Pa": 10, "log10_collisions_with_a_site_per_second": [4.1, 4.1, 4.0], "the_whole_molecule": {"vibrations": "estimated", "entropy_of_adsorption_J_per_mol_K_at_400_C_and_1_bar": -172, "desorption": {"log10_prefactor_per_second_at_400_C": 16.8, "arrhenius_activation_energy_eV_at_400_C": {"r²SCAN+rVV10": 2.44, "rev-vdW-DF2": 1.84, "optB88-vdW": 2.15}, "log10_rate_constant_per_second": {"r²SCAN+rVV10": [-6.6, -1.4, 1.9], "rev-vdW-DF2": [-1.0, 3.0, 5.5], "optB88-vdW": [-3.9, 0.7, 3.6], "spread": [5.6, 4.4, 3.6]}}, "log10_share_of_sites_taken_if_it_did_not_react": {"r²SCAN+rVV10": [0.0, 0.0, 0.0], "rev-vdW-DF2": [0.0, 0.0, -1.5], "optB88-vdW": [0.0, 0.0, -0.1], "spread": [0.0, 0.0, 1.5]}}, "reactions": [{"equation": "MoCl₅ → MoCl₄* + Cl*", "note": "No barrier was found on the path to its product, so its rate is an upper limit.", "vibrations": "from the clean face and estimated", "log10_chance_that_a_colliding_molecule_reacts_before_it_leaves": {"r²SCAN+rVV10": [0.0, 0.0, 0.0], "rev-vdW-DF2": [0.0, -0.2, -3.0], "optB88-vdW": [0.0, -0.1, -2.6], "spread": [0.0, 0.2, 3.0]}, "log10_rate_per_site_per_second_if_it_were_the_only_reaction": {"r²SCAN+rVV10": [4.1, 4.1, 4.0], "rev-vdW-DF2": [4.1, 3.9, 1.1], "optB88-vdW": [4.1, 4.0, 1.4], "spread": [0.0, 0.2, 2.9]}}, {"equation": "MoCl₅ → its products* (Mo–Cl parted)", "note": "No barrier was found on the path to its product. By r²SCAN+rVV10 at 550 °C its product mostly falls back, so its rate rests on the assumed further step, and would be higher if that is quicker.", "vibrations": "estimated", "log10_rate_per_site_per_second_if_it_were_the_only_reaction": {"r²SCAN+rVV10": [4.1, 4.1, 2.7], "rev-vdW-DF2": [4.1, 0.7, -2.0], "optB88-vdW": [4.1, 2.7, -0.4], "spread": [0.0, 3.4, 4.7]}}]}}, "run_times": ["annealing of the layer with the learned potential PET-MAD and D3(BJ), 2 runs (148 to 158 atoms): 539 to 1,586 s each on 16 vCPUs (AMD EPYC).", "search for the precursor's poses on the layer with the learned potential PET-MAD and D3(BJ), 2 runs (154 to 164 atoms): 812 to 1,148 s each on 16 vCPUs (AMD EPYC).", "search for the precursor's reaction in the layer with the learned potential PET-MAD and D3(BJ), 2 runs (154 to 164 atoms): 2,219 to 3,540 s each on 16 vCPUs (AMD EPYC, Intel Xeon).", "r²SCAN+rVV10 relaxation of a molecule in the DFT code, with the learned potential PET-MAD choosing the steps (6 atoms): 102 s on 8 vCPUs (AMD EPYC).", "r²SCAN+rVV10 single point of a molecule in the DFT code, with a search for lower electronic states (6 atoms): 49 s on 8 vCPUs (AMD EPYC).", "r²SCAN+rVV10 relaxation, with the learned potential PET-MAD choosing the steps, 6 runs (154 to 164 atoms): 538 to 1,698 s each on 32 vCPUs (AMD EPYC, Intel Xeon).", "anneals by molecular dynamics, and relaxations with a learned potential, and not DFT, 2 runs (154 to 164 atoms): 148 to 210 s each on one shared H100.", "r²SCAN+rVV10 single point, with a search for lower electronic states, 5 runs (154 to 164 atoms): 351 to 813 s each on 32 vCPUs (AMD EPYC, Intel Xeon).", "r²SCAN+rVV10 relaxation, with the learned potential PET-MAD choosing the steps, 2 runs (148 to 158 atoms): 60 to 86 s each on 16 vCPUs (AMD EPYC, Intel Xeon).", "r²SCAN+rVV10 single point, with a search for lower electronic states, 2 runs (148 to 158 atoms): 1,187 to 3,832 s each on 16 vCPUs (AMD EPYC).", "rev-vdW-DF2 single point, with a search for lower electronic states, 2 runs (148 to 158 atoms): 504 to 600 s each on 16 vCPUs (AMD EPYC).", "optB88-vdW single point, with a search for lower electronic states, 2 runs (148 to 158 atoms): 756 to 1,134 s each on 16 vCPUs (AMD EPYC, Intel Xeon).", "rev-vdW-DF2 single point of a molecule in the DFT code, with a search for lower electronic states (6 atoms): 35 s on 8 vCPUs (AMD EPYC).", "optB88-vdW single point of a molecule in the DFT code, with a search for lower electronic states (6 atoms): 52 s on 8 vCPUs (AMD EPYC).", "rev-vdW-DF2 single point, with a search for lower electronic states, 5 runs (154 to 164 atoms): 240 to 312 s each on 32 vCPUs (AMD EPYC, Intel Xeon).", "optB88-vdW single point, with a search for lower electronic states, 5 runs (154 to 164 atoms): 227 to 709 s each on 32 vCPUs (AMD EPYC, Intel Xeon)."]}